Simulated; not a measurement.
{"formula": "Cs3YPu2Se6", "space_group": "C2/m", "property": "magnetic ground state among collinear orders", "method": {"name": "r²SCAN+rVV10", "program": "dft", "known_error": "On compounds of Ce, Yb and the actinides in our tests, it told rightly whether a magnet has a net moment or is an antiferromagnet in 29 of 41, and gave moments to 30 of 43 that have no magnetic order. Its competing phases and elements may have used any of our builds. Put on one zero, their energies agreed within 0.13 meV per atom in nine of ten, but about one magnetic run in fifty ended in another state."}, "notes": ["The moments are spins alone, and a site's is that within a sphere whose radius is about 0.4 of its atom's shortest bond.", "A label such as Se1 counts that element's sites, in the structure's order.", "A partly filled 5f shell has several states in r²SCAN, and a calculation can end in one that is up to 0.1 eV per atom above the lowest, with another gap and another ranking of the magnetic orders.", "The moments on plutonium are the spins alone, without the orbital moment, which opposes the spin and is usually as large or larger. The real moments on plutonium, and their order, may be quite different, or they may vanish. With five 5f electrons plutonium's real moment is about 1 μB at most, and with six it is zero, so a larger spin here doesn't mean a larger real moment.", "r²SCAN puts the filled 5f levels of plutonium too high and the empty ones too low, so the real gap may be much wider than r²SCAN's."], "caution": "Some of these results are doubtful; see the notes after them.", "values": {"magnetic_order": "antiferromagnetic", "kind_of_order_is_decided_in_this_method": true, "net_moment_μB_per_formula_unit": 0.0, "site_moments_μB": {"Pu": [4.83, -4.83], "Se1": [0.04, -0.04], "Se2": [0.04, -0.04, 0.0]}, "list_of_orders": [{"order": "the ground state's order (spins opposed in half of the Pu–Pu pairs at 4.29 Å, none at 4.32 Å and none at 8.65 Å)", "energy_meV_per_magnetic_atom": -1.2}, {"order": "spins opposed in none of the Pu–Pu pairs at 4.29 Å, all at 4.32 Å and all at 8.65 Å", "energy_meV_per_magnetic_atom": -0.1}, {"order": "spins opposed in none of the Pu–Pu pairs at 4.29 Å, none at 4.32 Å and all at 8.65 Å", "energy_meV_per_magnetic_atom": -0.1}, {"order": "parallel spins", "energy_meV_per_magnetic_atom": 0}, {"order": "spins opposed in all of the Pu–Pu pairs at 4.29 Å, none at 4.32 Å and all at 8.65 Å", "energy_meV_per_magnetic_atom": 5.9}]}, "structure": {"cell": {"a": 7.439, "b": 12.893, "c": 8.652, "beta": 106.61}, "sites": [["Cs", "2a", 0, 0, 0], ["Cs", "4g", 0, 0.3324, 0], ["Y", "2d", 0, 0.5, 0.5], ["Pu", "4h", 0, 0.1666, 0.5], ["Se", "4i", 0.2346, 0, 0.6879], ["Se", "8j", 0.2267, 0.336, 0.6876]], "relaxed_in": "r²SCAN+rVV10", "starting_structure": "a calculated one from the Alexandria database"}, "ground_state": {"method": "r²SCAN+rVV10", "program": "dft", "energy_above_hull_meV_per_atom": 2}, "notes_on_the_results": {"notes": ["By their coarse meshes of k-points, the list's energies can be several meV off.", "Spins are opposed in 1/3 of the Pu–Pu pairs at 4.30 Å.", "This is the lowest state found from 11 collinear starts. The list's distances and energies, per Pu, are from rougher runs with fewer k-points, on the structure relaxed from parallel spins. With the two compared states relaxed and with the full k-points, this state lies 2.1 meV per Pu below parallel spins. The list leaves out further states, from +0.3 up.", "In its magnetic order, a distortion shifts atoms by up to 0.02 Å, which is averaged out in the structure that is given.", "A further run with spin–orbit coupling didn't finish."]}}